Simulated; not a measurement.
{"formula": "Cs2HgSn3S8", "space_group": "P2_12_12_1", "property": "relaxed structure and ground state", "method": {"name": "PBEsol", "program": "VASP 6.6.1", "in_general": "The crystal is relaxed with density functional theory in VASP, a plane-wave PAW code, using PBEsol, a GGA functional, with spin. DFT starts from a learned potential's guess (PET-MAD or PET-OMat) where that lies near the starting structure, and from the starting structure too where the guess goes far. A few collinear magnetic orders are tried wherever a moment survives, and the relaxation keeps the starting symmetry unless such an order lowers it. All this is at 0 K, for perfectly ordered crystals, without zero-point energy, spin–orbit coupling, a Hubbard U or long-range dispersion forces. VASP gives the energies, forces and stresses, and our own optimiser moves the atoms and the cell, with the stress corrected for the finite cutoff."}, "structure": {"cell": {"a": 7.678, "b": 12.338, "c": 17.948}, "sites": [["Cs", "4a", 0.2284, 0.1927, 0.1638], ["Cs", "4a", 0.2459, 0.1346, 0.5532], ["Hg", "4a", 0.0266, 0.998, 0.3506], ["Sn", "4a", 0.0154, 0.4793, 0.6519], ["Sn", "4a", 0.2292, 0.4251, 0.9846], ["Sn", "4a", 0.2349, 0.4544, 0.3205], ["S", "4a", 0.0046, 0.0989, 0.7387], ["S", "4a", 0.0047, 0.6151, 0.5517], ["S", "4a", 0.0281, 0.8878, 0.2287], ["S", "4a", 0.0355, 0.8696, 0.4607], ["S", "4a", 0.2296, 0.8633, 0.8557], ["S", "4a", 0.2303, 0.627, 0.1611], ["S", "4a", 0.2352, 0.6161, 0.9484], ["S", "4a", 0.2428, 0.6446, 0.3583]], "relaxed_in": "PBEsol", "starting_structure": "a measured one from the Crystallography Open Database", "before_relaxation": {"space_group": "P2_12_12_1", "cell": {"a": 7.667, "b": 12.341, "c": 17.901}, "sites": [["Cs", "4a", 0.2379, 0.1837, 0.1593], ["Cs", "4a", 0.2458, 0.1368, 0.5541], ["Hg", "4a", 0.0301, 0.9951, 0.3503], ["Sn", "4a", 0.0148, 0.4811, 0.6516], ["Sn", "4a", 0.231, 0.4269, 0.9842], ["Sn", "4a", 0.2344, 0.4534, 0.3196], ["S", "4a", 0.0041, 0.0988, 0.7388], ["S", "4a", 0.0041, 0.6121, 0.5509], ["S", "4a", 0.0246, 0.8854, 0.2294], ["S", "4a", 0.0326, 0.871, 0.4628], ["S", "4a", 0.2288, 0.8666, 0.854], ["S", "4a", 0.231, 0.6222, 0.1593], ["S", "4a", 0.2383, 0.6161, 0.9473], ["S", "4a", 0.2402, 0.6425, 0.3586]]}}, "values": {"volume_Å3_per_atom": 30.36, "density_g_per_cm3": 4.22, "formation_energy_eV_per_atom": -0.621, "band_gap_eV": 1.61, "least_direct_gap_eV": 1.61, "magnetic_order": "none"}, "measured": ["Measured at an unlisted temperature: a = 7.667 Å, b = 12.341 Å and c = 17.901 Å (Morris et al., Chemistry of Materials, 2013; COD 4001814). The relaxed volume is 0.4% larger. In the measured cell, the relaxed fractional coordinates put every atom within 0.16 Å of its measured place."], "notes_on_the_results": {"notes": ["Relaxed Cs₂HgSn₃S₈: space group P2_12_12_1, 56 atoms in the primitive cell, 30.36 Å³ per atom, 4.22 g/cm³", "Neighbours: Cs1 has 11 S at 3.53 to 4.37 Å, 1 Hg at 4.25 Å and 2 Sn at 4.28 and 4.31 Å [1 more S at 4.79 Å]. Cs2 has 9 S at 3.53 to 4.12 Å [1 more S at 4.90 Å]. Hg has 4 S (1 at 2.53, 2 at 2.54 and 1 at 2.58 Å) [HgS₄ tetrahedron, angles 99 to 118°]. Sn1, Sn2 and Sn3 have 4 S at 2.35 to 2.47 Å [SnS₄, with angles of 94 to 118°]. S1 has 2 Sn at 2.42 and 2.46 Å (98° apart) and 3 Cs (1 at 3.76, 1 at 3.84 and 1 at 4.35 Å). S2 and S7 have 2 Sn at 2.42 to 2.47 Å (85 to 101° apart) and 3 Cs at 3.61 to 4.37 Å. S3 has 1 Sn at 2.35 Å, 1 Hg at 2.58 Å (Sn–S–Hg 97°) and 3 Cs (1 at 3.61, 1 at 3.66 and 1 at 4.23 Å). S4 has 1 Sn at 2.36 Å, 1 Hg at 2.53 Å (Sn–S–Hg 97°) and 3 Cs (1 at 3.72, 1 at 4.01 and 1 at 4.14 Å). S5 has 1 Sn at 2.37 Å, 1 Hg at 2.54 Å (Sn–S–Hg 100°) and 2 Cs at 3.53 and 3.55 Å. S6 has 1 Sn at 2.36 Å, 1 Hg at 2.54 Å (Sn–S–Hg 107°) and 1 Cs at 3.53 Å. S8 has 2 Sn at 2.43 and 2.44 Å (86° apart) and 2 Cs at 3.69 and 4.12 Å. The shortest Sn–Sn distance is 3.31 Å and Hg–Sn 3.66 Å.", "Formation energy: −0.621 eV per atom, from bcc Cs (space group Im-3m), solid Hg (space group R-3m), white Sn (space group I4_1/amd; PBEsol puts this form 30 meV per atom lower than grey Sn) and orthorhombic S₈ (space group Fddd).", "Magnetism: no moments survive from a start with parallel spins.", "Band gap (PBEsol): 1.61 eV, direct, at Γ."]}, "run_times": {"this_calculation": ["The learned potential PET-MAD, first guess at the structure, which DFT may not use (56 atoms): 11 s on 4 vCPUs (Intel Xeon).", "VASP, PBEsol single point, 2 runs (56 atoms): 14 min (4 k-points, spin-polarised, light settings) and 19 min (12 k-points) on 32 vCPUs (AMD EPYC).", "The learned potential PET-OMat, finite-difference Hessian to precondition DFT's relaxation (56 atoms): 23 s on 4 vCPUs (AMD EPYC).", "VASP, PBEsol relaxation (56 atoms, 4 k-points, 5 steps): 43 min on 32 vCPUs (AMD EPYC).", "VASP, PBEsol single point with band energies (56 atoms, 8 k-points, bands at 39 k-points): 89 min on 32 vCPUs (AMD EPYC).", "Together these used 88 vCPU-hours."]}}